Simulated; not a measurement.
{"material": "amorphous Si₅₀La₃₁Zr₁₉ oxynitride with 39% N", "nominal_atomic_percent": {"La": 12.19, "N": 23.67, "O": 37.02, "Si": 19.65, "Zr": 7.47}, "how_its_cells_were_made": "The learned potential PET-MAD-S 1.6 cooled 6 melts of about 100 atoms (starting temperature 3700 to 4200 K) at 81 to 93 K/ps, with its pressure corrected to DFT's, to 45% of their starting temperature, and then to 300 K in a few ps. VASP, in r²SCAN+rVV10 without spin, then relaxed each glass's atoms and volume at 0 K. Springs kept the hot anions from pairing. So fast a quench leaves more disorder than a real glass has, and the composition may really crystallise or unmix.", "cell": "Number 6 of 6. One cell's values scatter about the glass's.", "atoms_in_the_cell": {"La": 12, "N": 24, "O": 36, "Si": 20, "Zr": 7}, "structure": {"method": "A learned potential's quench, last relaxed in r²SCAN+rVV10 by our DFT code.", "cubic_cell_side_angstrom": 10.955, "positions_angstrom": {"La": [[5.27, 1.8, 5.94], [7.08, 6.16, 8.36], [5.17, 5.76, 5.4], [10.7, 8.94, 2.85], [9.12, 4.59, 5.69], [0.09, 0.09, 10.07], [9.73, 5.26, 1.35], [6.6, 9.85, 9.44], [1.74, 9.87, 5.76], [3.61, 9.75, 2.23], [8.51, 2.84, 9.1], [3.6, 0.76, 9.22]], "N": [[8.39, 8.37, 8.62], [0.66, 6.74, 1.09], [8.04, 8.9, 3.21], [5.14, 7.84, 9.37], [10.89, 2.2, 8.5], [6.94, 5.17, 1.45], [9.24, 0.81, 3.94], [10.69, 8.66, 10.2], [2.52, 2.58, 3.98], [4.36, 4.66, 0.51], [4.23, 1.02, 1.73], [5.64, 8.0, 6.69], [0.5, 1.57, 5.72], [6.2, 2.77, 1.31], [4.41, 5.81, 7.79], [7.53, 10.09, 6.14], [10.78, 2.57, 3.15], [7.05, 10.85, 1.48], [2.27, 7.77, 9.92], [2.42, 3.77, 6.45], [1.82, 3.85, 1.69], [2.64, 6.38, 5.38], [1.48, 4.69, 9.4], [5.25, 4.2, 3.45]], "O": [[1.83, 2.02, 10.2], [4.43, 7.6, 3.76], [6.69, 4.24, 9.8], [1.71, 10.15, 8.5], [8.52, 7.32, 5.62], [9.87, 10.62, 1.27], [7.0, 4.68, 6.48], [3.05, 5.93, 2.71], [9.42, 6.62, 3.27], [0.31, 5.41, 6.67], [4.49, 2.65, 8.18], [9.22, 4.99, 8.08], [0.51, 7.81, 7.74], [0.78, 4.66, 4.31], [4.06, 9.78, 10.72], [8.12, 8.58, 0.35], [5.24, 10.3, 4.93], [10.61, 9.19, 5.27], [1.02, 10.92, 3.64], [8.21, 3.58, 3.34], [8.75, 2.04, 1.41], [3.04, 1.06, 6.24], [5.3, 10.66, 7.55], [9.26, 6.39, 10.23], [2.01, 8.43, 3.68], [3.76, 7.38, 0.9], [10.33, 3.55, 10.6], [5.87, 8.37, 1.62], [1.5, 9.42, 1.04], [3.07, 8.35, 7.48], [10.07, 10.86, 7.46], [8.95, 2.32, 6.76], [8.58, 0.6, 10.18], [6.54, 1.6, 4.13], [6.79, 6.51, 3.78], [5.75, 1.0, 10.31]], "Si": [[6.69, 3.86, 2.62], [1.02, 8.11, 0.18], [8.57, 0.51, 0.86], [9.14, 2.24, 2.98], [9.16, 8.03, 10.09], [5.74, 1.13, 0.99], [4.48, 7.52, 7.82], [3.9, 8.18, 10.44], [2.13, 2.28, 5.64], [7.29, 9.09, 1.7], [10.35, 1.49, 7.08], [8.15, 7.34, 4.01], [6.01, 4.23, 0.3], [0.71, 3.13, 9.7], [1.61, 5.13, 5.69], [1.77, 8.52, 8.49], [2.87, 7.06, 3.9], [1.26, 3.48, 3.23], [5.85, 9.62, 6.31], [10.94, 1.11, 4.12]], "Zr": [[7.41, 10.8, 4.2], [3.35, 4.25, 8.31], [5.2, 6.39, 2.16], [9.2, 9.05, 6.74], [2.37, 5.5, 0.71], [10.89, 5.94, 8.61], [3.86, 3.03, 2.25]]}}, "density": {"method": "The volume that VASP's r²SCAN+rVV10 gave after the learned potential's quench.", "known_error": "It was 4% from the measured density (root mean square) in 45 oxide glasses and dense films.", "g_per_cm3": 4.77}, "thermal_conductivity": {"method": "Calculated by the harmonic theory of Allen and Feldman, in r²SCAN+rVV10 without spin, by our plane-wave PAW DFT code. That relaxed the cell's atoms again at its volume, to 0.003 eV/Å, and found its force constants by perturbation theory, at 500 eV and Γ. They were interpolated to 4×4×4 wavevectors, with the long-ranged forces of the Born charges. A mode's diffusivity sums its couplings to the others by the heat flux, and we gave that sum's delta function a Gaussian's standard deviation of 1.3 meV, which is four spacings of the lower half of the modes. The modes have Bose–Einstein statistics, and the structure is frozen at every temperature. Anharmonicity, the long free paths of sound waves, any electrons' heat and a film's interfaces are left out.", "known_error": "It usually reads low, and it failed its check on films. For about 55 bulk oxide glasses at room temperature, it gave a median 0.8 of the measured value, and 0.65 to 1.1 for eight in ten. About a quarter of those were measured as diffusivities, which we multiplied by our own heat capacities. For 19 oxide and nitride films the median was 0.8 too, but that range was 0.5 to 1.6, and it predicted the changes between one laboratory's films no better than assuming none. In–Zn and In–Ga–Zn oxides read 0.45 to 0.75, and no oxide of Hf or Zr could be checked. Other temperatures are nearly unchecked, and the cold values can be much lower still, as Si₃N₄'s was at 100 K.", "cautions": ["Some of these results are doubtful; see the notes after them."], "at_300_k_w_per_m_k": 0.722, "along_x_y_and_z_at_300_k_w_per_m_k": [0.781, 0.692, 0.693], "by_temperature_w_per_m_k": {"100 K": 0.36, "150 K": 0.501, "200 K": 0.6, "250 K": 0.671, "300 K": 0.722, "400 K": 0.79, "500 K": 0.83, "600 K": 0.855}, "notes_on_the_results": {"cautions": ["In this cell, some interpolated modes away from Γ are imaginary, and are left out."]}}, "dielectric_response": {"method": "Perturbation theory in r²SCAN+rVV10 by our DFT code, on a shifted 2×2×2 mesh, with the ions' part from the harmonic modes at Γ. One soft mode can dominate that part in a cell.", "known_error": "These weren't themselves checked against measurements. In 356 oxide cells both constants were a median 2% above those of a method in VASP, whose static constant erred by about 25% against measured oxides. That one was 1.6 to 1.8 times too high for five of nine films with much La or Zr, and only 0.4 to 0.6 of the four highest measured constants, those of Nb₂O₅, SrTa₂O₆, LaLuO₃ and a bismuth borate.", "electronic_dielectric_constant": 4.31, "static_dielectric_constant": 17.2, "mean_born_charges_e": {"La": 4.21, "N": -2.67, "O": -2.3, "Si": 3.23, "Zr": 4.54}}, "run_times": ["r²SCAN+rVV10 relaxation, perturbation theory with a field and Allen–Feldman sums in our DFT code (99 atoms): 459 s on 16 vCPUs (AMD EPYC)."]}